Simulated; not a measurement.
{"material": "amorphous Zr₂Al₂O₇", "defect": "Ta in place of Zr", "method": "These results are calculated by density functional theory, in the hybrid HSE06 unless a key names another functional. The film is modelled by 6 periodic cells, with no surface, which were chosen from 8 for a low energy and a wide gap. First the learned potential PET-MAD-S 1.6 quenched them from the melt at about 60 K/ps, with springs to keep hot anions from pairing. r²SCAN then aged each by keeping whichever of over 100 local disturbances lowered it, and r²SCAN+rVV10 relaxed it to zero stress. Plain r²SCAN then relaxed its atoms once more. Each site is a random Zr atom of a cell. The film only relaxes about the defect, and isn't melted or annealed with it, so an impurity that was there during growth may be bonded otherwise. Our plane-wave PAW DFT code relaxed each charge at fixed volume and spin, first in r²SCAN (500 eV) from distorted starts and from the neighbouring charges' structures, and then in HSE06 (450 eV) from the best of those, at Γ. Spin–orbit coupling and zero-point motion are left out. Charged cells have Kumagai and Oba's correction, and vertical levels that of Gake et al., both in our own code, with the film's dielectric constants from perturbation theory in r²SCAN, at Γ in one to three of its cells.", "known_error": "In our tests, mostly on vacancies, H and main-group guests in oxides and nitrides, a site's thermodynamic level in HSE06 moved by 0.05 eV in VASP at the same structures (root mean square), by 0.2 in a cell four times as large, and by 0.2 with 60% more starts, which moved a mean of six sites by 0.1. Most hardly moved, and a few by 1 eV or more. Those starts moved HSE06's vertical levels by 0.4 eV, and formation energies in both HSE06 and r²SCAN by 0.2, apart from two sites in Si₃N₄. Where we compared them, HSE06's gaps of such cells lay from about 1.5 eV under measured ones (SiO₂ and AlN) to about 1 over (Nb₂O₅), so whether a level near an edge is in a real film's gap isn't settled.", "check_against_measurements": "In HSE06, eleven vertical levels in amorphous oxides were 0.9 eV from measured absorption, photoemission and detrapping energies (root mean square), which misses our bar of 0.6, though an absorption also has the attraction that these leave out. The error in a change was 1.2 eV, against 2.1 for predicting none. HSE06's thermodynamic levels in two silicate glasses failed against redox potentials in melts: under 80% of pairs were in order, and changes were worse than predicting none. A melt compensates each charge and these cells don't, and the errors follow the defect's charge, by about 1 eV for each unit.", "definitions": "A level is the Fermi level at which two relaxed charges are equal in energy, whatever barrier lies between them. A vertical level keeps the atoms of its first charge, and has no attraction between electron and hole. Each method's edges are its own highest filled and lowest empty levels of the same cell with nothing added. They can be tail states, and they and the film's own traps can lie on the miscoordinated atoms that a fast quench leaves. U is the level at which a charge gains an electron less that at which it loses one. It is given only at sites where every carrier is on or beside the defect, and the spin on the Ta changes in both steps with no bond between anions made or broken, so its mean needn't be the difference of the mean levels. A carrier counts as spread if under about half of it lies in a sphere of 15 atoms' volume. So small a cell can't hold a shallow, hydrogen-like state. A state with no unpaired electron is spin-restricted. Each method has its own state of each charge, which is the lowest that it found, except that one with a spread carrier has to be 0.7 eV lower to count, and one with a carrier trapped elsewhere 0.5 eV. Charges that weren't tried can be lower, as the film itself can trap further carriers. A bond is any contact within 0.45 Å of the covalent radii's sum that no third atom bridges at over 80°. Formation energies have the Fermi level at the method's own valence edge, and exchange atoms with bcc Ta and ω-Zr. They leave out what the glass itself gained, where undoing the defect shows a gain. If the Ta held all the change, its formal valence would be the charge plus 4. An atom's spin or share is that in its Voronoi cell.", "charges_tried": ["+1", "0", "−1"], "site": "3 of 6", "place_angstrom": [9.77, 0.45, 11.0], "bonds_of_the_Zr_that_was_there_in_r2scan": "O at 2.06, O at 2.10, O at 2.11, O at 2.12, O at 2.22, O at 2.26, O at 2.29 Å", "the_host_cells_atoms_by_number_of_bonds_in_r2scan": {"Al": {"4": 6, "5": 11, "6": 3}, "O": {"2": 1, "3": 41, "4": 27, "5": 1}, "Zr": {"6": 5, "7": 9, "8": 6}}, "structure_before_relaxing_made_from_the_r2scan_host": {"lattice_angstrom": [[10.714, -0.112, -0.117], [-0.111, 10.955, 0.181], [-0.117, 0.184, 10.579]], "positions_angstrom": {"Al1": [8.22, 5.97, 4.53], "Al2": [-0.12, 9.54, 8.45], "Al3": [1.67, 11.92, 8.99], "Al4": [3.03, 5.37, 9.95], "Al5": [2.36, 6.04, 5.57], "Al6": [3.88, 1.42, 3.73], "Al7": [2.24, 8.37, 7.06], "Al8": [3.09, 9.42, 4.25], "Al9": [5.32, 5.04, 1.35], "Al10": [0.44, 10.5, 5.94], "Al11": [8.19, 6.18, 1.5], "Al12": [6.21, 10.92, 4.42], "Al13": [10.07, 7.25, 6.2], "Al14": [9.05, 4.87, 7.51], "Al15": [2.43, 8.72, 9.98], "Al16": [0.48, 9.7, 2.77], "Al17": [6.4, 0.67, 9.99], "Al18": [9.58, 0.92, 4.0], "Al19": [8.04, 8.99, 10.18], "Al20": [10.27, 1.46, 7.39], "O21": [3.46, 7.43, 6.14], "O22": [1.35, 4.75, 6.34], "O23": [5.18, 2.95, 7.46], "O24": [4.55, 4.38, 10.53], "O25": [7.58, 3.0, 1.59], "O26": [10.49, 10.19, 4.18], "O27": [0.03, 1.33, 9.42], "O28": [7.52, 8.66, 8.51], "O29": [3.18, 10.85, 3.2], "O30": [9.52, 5.05, 0.88], "O31": [9.71, 9.64, 9.77], "O32": [1.08, 7.31, 6.11], "O33": [3.54, 7.08, 9.63], "O34": [7.69, 10.77, 10.78], "O35": [8.66, 0.64, 7.5], "O36": [5.28, 4.23, 2.88], "O37": [8.04, 10.95, 4.48], "O38": [4.25, 8.09, 3.63], "O39": [9.62, 4.55, 9.16], "O40": [3.62, 9.01, 1.01], "O41": [9.45, 2.41, 0.06], "O42": [1.24, 5.3, 9.75], "O43": [9.86, 9.13, 6.68], "O44": [9.32, 5.28, 5.77], "O45": [4.66, 10.03, 5.07], "O46": [3.22, 2.28, 2.34], "O47": [9.79, 1.19, 2.27], "O48": [10.56, 1.17, 5.52], "O49": [6.85, 3.41, 5.56], "O50": [5.54, 9.14, 7.09], "O51": [0.85, 3.25, 1.36], "O52": [8.86, 7.26, 0.18], "O53": [2.43, 5.87, 3.78], "O54": [8.99, 2.66, 4.07], "O55": [9.31, 3.02, 7.04], "O56": [4.94, 0.8, 0.14], "O57": [1.74, 8.62, 3.27], "O58": [7.41, 7.53, 2.46], "O59": [2.77, 5.2, 1.28], "O60": [2.07, 10.51, 10.01], "O61": [8.18, 5.06, 3.06], "O62": [6.55, 6.13, 5.12], "O63": [6.73, 2.38, 9.48], "O64": [6.9, 5.35, 0.56], "O65": [1.14, 8.31, 8.6], "O66": [1.11, 2.54, 7.71], "O67": [3.78, 1.5, 5.49], "O68": [9.22, 7.45, 4.58], "O69": [6.28, -2.27, 10.36], "O70": [6.42, 0.61, 5.99], "O71": [7.17, 8.8, 5.33], "O72": [0.19, 4.42, 3.54], "O73": [3.35, 1.3, 7.99], "O74": [9.58, 9.36, 1.94], "O75": [1.88, 2.93, 4.71], "O76": [3.47, 9.21, 8.28], "O77": [1.38, 7.54, 0.54], "O78": [9.65, 6.64, 7.86], "O79": [4.77, 6.65, 1.66], "O80": [1.06, -0.05, 1.41], "O81": [2.39, 2.13, 10.19], "O82": [5.61, 6.62, 7.51], "O83": [6.43, 9.87, 2.97], "O84": [0.66, 10.96, 7.73], "O85": [7.36, 4.45, 8.02], "O86": [3.86, 4.81, 5.86], "O87": [3.2, 4.16, 8.53], "O88": [5.94, 11.2, 8.5], "O89": [2.13, 9.81, 5.86], "O90": [5.67, 1.46, 3.52], "Zr91": [3.04, 0.32, 0.98], "Zr92": [10.71, 3.5, 5.26], "Zr93": [5.72, 4.83, 6.61], "Zr94": [4.5, 0.0, 6.83], "Zr95": [7.2, 2.18, 7.24], "Zr96": [2.76, 7.1, 2.16], "Zr97": [7.54, 9.91, 7.02], "Zr98": [5.23, 8.06, 8.8], "Zr99": [9.63, 3.32, 2.13], "Zr100": [2.14, 3.94, 2.8], "Zr101": [8.36, 9.04, 3.54], "Zr102": [10.45, 6.58, 9.86], "Zr103": [5.53, 8.5, 1.83], "Zr104": [5.37, 7.84, 5.46], "Zr105": [7.83, 4.01, 10.19], "Zr106": [4.36, 2.7, 9.4], "Zr107": [0.49, 3.38, 9.95], "Zr108": [6.79, 3.18, 3.46], "Zr109": [2.87, 3.12, 6.61], "Ta110": [9.77, 0.45, 11.0]}}, "gap_in_hse06_ev": 5.06, "gap_in_r2scan_ev": 3.94, "levels": [{"charges": "+1/0", "above_valence_edge_in_hse06_ev": 4.26, "below_conduction_edge_in_hse06_ev": 0.81, "above_valence_edge_in_r2scan_ev": 3.55}, {"charges": "0/−1", "above_valence_edge_in_hse06_ev": 5.04, "below_conduction_edge_in_hse06_ev": 0.03, "above_valence_edge_in_r2scan_ev": 4.14}], "vertical_levels": [{"from_charge": "0", "to_charge": "+1", "above_valence_edge_in_hse06_ev": 3.16, "below_conduction_edge_in_hse06_ev": 1.91}, {"from_charge": "−1", "to_charge": "0", "above_valence_edge_in_hse06_ev": 4.09, "below_conduction_edge_in_hse06_ev": 0.97}], "u_by_charge_in_hse06_ev": {"0": 0.78}, "states_in_hse06": [{"charge": "+1", "unpaired_electrons": 0, "lowest_of_the_charges_tried_at_fermi_levels": "below 4.26 eV", "formation_energy_in_r2scan_ev": -0.26, "correction_included_in_hse06_ev": 0.11, "bonds_of_the_added_Ta": "O at 1.95, O at 1.97, O at 2.00, O at 2.03, O at 2.05, O at 2.15, O at 2.23 Å", "unpaired_electrons_tried_in_either_method": [0], "starts": {"HSE06": 1, "r²SCAN": 7}, "largest_force_ev_per_angstrom": 0.043, "relaxed_positions_of_atoms_that_moved_over_0.15_angstrom": {"Al2": [-0.47, 9.52, 8.47], "Al19": [8.17, 9.07, 10.25], "O27": [0.09, 1.29, 9.62], "O28": [8.32, 9.01, 8.47], "O31": [9.91, 9.8, 10.06], "O43": [9.89, 9.12, 6.52], "O50": [5.73, 9.13, 7.27], "O65": [0.98, 8.37, 8.64], "O69": [6.38, -2.22, 10.2], "O84": [0.5, 10.94, 7.79], "O88": [5.89, 11.36, 8.52], "Zr97": [7.63, 9.97, 6.89], "Zr98": [5.05, 8.0, 8.86]}}, {"charge": "0", "unpaired_electrons": 1, "carriers": "on or beside the defect", "lowest_of_the_charges_tried_at_fermi_levels": "above 4.26 eV and below 5.04 eV", "formation_energy_in_r2scan_ev": 3.29, "bonds_of_the_added_Ta": "O at 2.04, O at 2.05, O at 2.08, O at 2.10, O at 2.18, O at 2.20, O at 2.21 Å", "atoms_with_most_spin": [{"atom": "Ta110", "spin": 0.65}], "unpaired_electrons_tried_in_either_method": [1], "starts": {"HSE06": 1, "r²SCAN": 9}, "largest_force_ev_per_angstrom": 0.046}, {"charge": "−1", "unpaired_electrons": 0, "carriers": "on or beside the defect", "lowest_of_the_charges_tried_at_fermi_levels": "above 5.04 eV", "formation_energy_in_r2scan_ev": 7.43, "correction_included_in_hse06_ev": 0.1, "bonds_of_the_added_Ta": "O at 2.04, O at 2.05, O at 2.08, O at 2.11, O at 2.15, O at 2.21, O at 2.33 Å", "other_minima": [{"uncorrected_energy_over_this_in_hse06_ev": -0.39, "unpaired_electrons": 2, "carriers": "some trapped elsewhere in the film"}], "unpaired_electrons_tried_in_either_method": [0, 2], "starts": {"HSE06": 2, "r²SCAN": 11}, "largest_force_ev_per_angstrom": 0.028, "relaxed_positions_of_atoms_that_moved_over_0.15_angstrom": {"O41": [9.3, 2.31, 0.05], "O51": [0.8, 3.35, 1.46], "Zr102": [10.45, 6.44, 9.92], "Zr107": [0.4, 3.17, 10.06]}}]}